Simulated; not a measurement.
{"formula": "AgCu3S2", "space_group": "Ibam", "property": "effective masses", "method": {"name": "r²SCAN without spin–orbit coupling or phonons, as the bare bands' conductivity masses, averaged over each edge's carriers at 300 K", "program": "The DFT code and BoltzTraP2 26.3.1"}, "notes": ["A carrier's mass is the harmonic mean over directions.", "The distance to the next band is the least at one k-point, among the states within 0.1 eV of the edge.", "Coordinates of k are in the reciprocal axes of the conventional cell.", "The remaining notes are on the crystal's structure and ground state.", "r²SCAN puts Cu's and Ag's filled d levels too high, so such a compound's gap is typically 0.6 to 1.1 eV too narrow, and can close."], "caution": "Some of these results are doubtful; see the notes after them.", "values": {"electron_mass_mₑ": 0.25, "electron_masses_by_direction_mₑ": {"along c": 0.17, "along a": 0.21, "along b": 0.73}, "electron_density_of_states_mass_mₑ": 0.29, "effective_density_of_conduction_states_at_300_K_per_cm3": 3.9e+18, "conduction_bottom_at": "Γ", "distance_to_the_next_conduction_band_eV": 0.53, "hole_mass_mₑ": 1.2, "hole_masses_by_direction_mₑ": {"along a": 0.72, "along c": 1.4, "along b": 2.0}, "hole_density_of_states_mass_mₑ": 1.9, "effective_density_of_valence_states_at_300_K_per_cm3": 6.7e+19, "valence_top_at": "zone-boundary point k = (0.5, 0.5, 0)", "distance_to_the_next_valence_band_eV": 0.42}, "structure": {"cell": {"a": 7.308, "b": 9.159, "c": 6.811}, "sites": [["Ag", "4a", 0, 0, 0.25], ["Cu", "4d", 0.5, 0, 0], ["Cu", "8e", 0.25, 0.25, 0.25], ["S", "8j", 0.2428, 0.1091, 0]], "relaxed_in": "r²SCAN", "starting_structure": "a calculated one from the Alexandria database"}, "ground_state": {"method": "r²SCAN", "program": "dft", "energy_above_hull_meV_per_atom": 92, "magnetic_order": "none"}, "notes_on_the_results": {"notes": ["The gap of these bands, 0.95 eV, is well under HSE06's with spin–orbit coupling, 1.72, so a light band's mass is probably too light."], "on_the_method": {"known_error": "These bands' gap is far from HSE06's, which our tests don't cover, and a light band's mass can then be off by a factor of two or more."}}, "run_times": {"this_property": ["r²SCAN single point with band energies (12 atoms, 5×5×5 k-mesh, bands at 46 k-points): 18 s on 4 vCPUs (AMD EPYC).", "r²SCAN single point with band energies, 5 runs (12 atoms, 5×5×5 k-mesh): from 13 s (bands at 136 k-points) to 24 s (bands at 320 k-points) on 16 vCPUs (AMD EPYC), summing to 96 s.", "BoltzTraP2, band interpolation and Boltzmann transport (12 atoms, 4 bands, 627 irreducible k-points): 21 s on 4 vCPUs (AMD EPYC).", "Together these used 28 vCPU-minutes."]}}